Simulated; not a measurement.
{"material": "amorphous Y₀.₈Hf₀.₂O₀.₉₇N₀.₄₂ on GaN", "family": "amorphous insulators on GaN and silicon carbide", "design": {"channel": "GaN", "host": "Y", "guest": "Hf", "share": 0.2, "nitrogen": 0.3}, "what": "one cell of amorphous Y₀.₈Hf₀.₂O₀.₉₇N₀.₄₂", "formula": "Hf8Y33N17O40", "method": "Quenched from the melt with the learned potential PET-MAD, which also gave the vibrations, and relaxed with its cell in r²SCAN (our DFT code). The gap with vibrations is from one snapshot, so its difference from the gap at rest is noisy. A gap is at Γ. It passes over one filled level for every 20 anions, and up to as many empty ones that are spread over fewer than ten atoms. The optical permittivity is from r²SCAN in VASP.", "check_against_measurements": {"summary": "Barriers for holes were compared with 18 photoemission values from three groups, mostly of simple oxides on GaN. A change of insulator within one group's values was 0.63 eV off, against 1.03 eV for predicting no change, but among the metal oxides alone it was hardly better than predicting no change. Barriers for electrons failed the same check (1.6 eV off, no better than no change), and oxynitrides, the interface's own dipole and the other properties are unchecked.", "properties": {"barrier for holes": {"bar": "missed, with an error in a change of 0.63 eV, where 0.5 was allowed and predicting no change gives 1.03", "least_change_taken_as_resolved": "0.65 eV"}}, "failed": {"barrier for electrons": "an error in a change of 1.63 eV, against a bar of 0.50 and 1.60 for predicting no change"}}, "known_limit": "Against 12 measured cases on GaN and SiC, ten of this method's conduction edges were within about 0.8 eV, as often high as low. MgO's was about 3 eV too low, and that of an oxide of Al and Ti 1.5 eV too high. So a change in the barrier for electrons between insulators was no better than predicting none.", "caveats": ["By our own rule, a cell is partly crystallised if its cations' strongest Bragg peak is over half a perfect crystal's. Glassy ones have 0.15 to 0.4 of it, and some lie between.", "The hybrid's gaps of these glasses can miss those of real films by about 2 eV either way. Silica's is 9.9 eV against a measured 8.9 (Afanas'ev and Stesmans, 2000), and MgO's barriers on GaN are 2.3 eV for holes and 0.1 for electrons, against a measured 1.2 and 2.8 (Supardan and colleagues, 2019)."], "quench_ps": 13.8, "partly_crystallised": false, "density_g_cm3": 5.856, "optical_permittivity_zz": 4.624, "gap_ev": {"r2scan": 2.929, "hse06": 3.644, "dielectric_dependent_pbe0": 4.114, "dielectric_dependent_pbe0_with_vibrations": 3.954}, "cations": {"Hf": {"anions_around": 5.375, "median_bond_angstrom": 2.102}, "Y": {"anions_around": 5.97, "median_bond_angstrom": 2.301}}, "largest_force_left_ev_angstrom": 0.041, "structure_from_learned_potential": {"lattice_angstrom": [[11.569, 0.0, 0.0], [0.0, 11.569, 0.0], [0.0, 0.0, 11.569]], "sites_fractional": [["Hf", 0.819, 0.3124, 0.0211], ["Y", 0.9507, 0.6965, 0.459], ["Hf", 0.6339, 0.5101, 0.0168], ["Y", 0.1171, 0.4482, 0.4237], ["Y", 0.6207, 0.3975, 0.7424], ["O", 0.0958, 0.8378, 0.2131], ["N", 0.0206, 0.9537, 0.9154], ["Y", 0.8274, 0.4675, 0.2606], ["O", 0.4155, 0.7219, 0.9161], ["O", 0.997, 0.1192, 0.2264], ["N", 0.4324, 0.4351, 0.1373], ["N", 0.276, 0.9447, 0.9678], ["O", 0.506, 0.2526, 0.7839], ["Y", 0.8257, 0.1354, 0.637], ["O", 0.2833, 0.7716, 0.4232], ["O", 0.7465, 0.1546, 0.026], ["O", 0.9326, 0.6598, 0.0615], ["O", 0.0555, 0.594, 0.3289], ["Y", 0.132, 0.6073, 0.7365], ["N", 0.7014, 0.3777, 0.1328], ["Y", 0.5199, 0.537, 0.286], ["O", 0.3355, 0.978, 0.2549], ["Hf", 0.8676, 0.0435, 0.9369], ["N", 0.0113, 0.2465, 0.6171], ["Y", 0.1998, 0.8752, 0.559], ["O", 0.0399, 0.5379, 0.5768], ["Y", 0.9542, 0.8652, 0.7448], ["Y", 0.5462, 0.2721, 0.1693], ["N", 0.6918, 0.6654, 0.9509], ["O", 0.1482, 0.0411, 0.4553], ["O", 0.1916, 0.1178, 0.091], ["O", 0.5318, 0.7261, 0.6694], ["N", 0.8651, 0.3377, 0.3965], ["Y", 0.2085, 0.6935, 0.2675], ["N", 0.7737, 0.9094, 0.0073], ["Y", 0.702, 0.9511, 0.4262], ["Y", 0.4082, 0.668, 0.5284], ["Y", 0.6891, 0.6751, 0.572], ["O", 0.0047, 0.4815, 0.8457], ["O", 0.7554, 0.5315, 0.685], ["Y", 0.3785, 0.318, 0.907], ["O", 0.7975, 0.7581, 0.737], ["O", 0.3936, 0.6763, 0.206], ["Y", 0.9863, 0.1893, 0.4039], ["Y", 0.4364, 0.0976, 0.3843], ["Y", 0.8414, 0.6049, 0.8436], ["Y", 0.4306, 0.5954, 0.7779], ["Y", 0.1475, 0.0064, 0.2611], ["O", 0.6402, 0.0977, 0.5521], ["N", 0.9776, 0.2059, 0.9558], ["Y", 0.0478, 0.3046, 0.8047], ["O", 0.842, 0.0841, 0.454], ["O", 0.6827, 0.8679, 0.2519], ["N", 0.8151, 0.0096, 0.7763], ["O", 0.7541, 0.4249, 0.9035], ["O", 0.8156, 0.5713, 0.4486], ["Y", 0.7671, 0.7431, 0.1102], ["Y", 0.4846, 0.8313, 0.2743], ["Y", 0.057, 0.512, 0.0302], ["N", 0.3757, 0.1991, 0.5442], ["O", 0.1915, 0.3708, 0.0793], ["O", 0.5022, 0.9384, 0.1056], ["O", 0.5497, 0.6801, 0.4125], ["O", 0.6158, 0.1226, 0.2897], ["Hf", 0.2945, 0.3601, 0.2266], ["Y", 0.6683, 0.8468, 0.845], ["Y", 0.5048, 0.1062, 0.6775], ["Y", 0.6943, 0.2444, 0.427], ["O", 0.8003, 0.8088, 0.4924], ["N", 0.5063, 0.4702, 0.9014], ["O", 0.5081, 0.9323, 0.4309], ["O", 0.3696, 0.21, 0.2447], ["N", 0.2115, 0.9893, 0.7226], ["N", 0.9462, 0.3841, 0.1249], ["O", 0.0445, 0.7899, 0.5931], ["O", 0.6711, 0.596, 0.1876], ["N", 0.4726, 0.485, 0.6144], ["Y", 0.1989, 0.1526, 0.6168], ["Hf", 0.3626, 0.041, 0.0861], ["Hf", 0.1622, 0.0517, 0.893], ["Y", 0.8711, 0.4282, 0.5698], ["N", 0.3056, 0.4687, 0.3827], ["O", 0.5174, 0.9575, 0.7905], ["O", 0.4463, 0.1813, 0.0245], ["O", 0.2157, 0.2217, 0.8173], ["N", 0.5457, 0.3561, 0.373], ["O", 0.2827, 0.7221, 0.6788], ["Y", 0.3588, 0.8655, 0.8136], ["Hf", 0.061, 0.242, 0.1196], ["O", 0.0259, 0.7161, 0.843], ["Hf", 0.4191, 0.3706, 0.4936], ["Y", 0.3552, 0.5932, 0.0331], ["Y", 0.6674, 0.0125, 0.1293], ["Y", 0.0666, 0.7985, 0.0222], ["O", 0.7348, 0.2999, 0.6207], ["O", 0.2604, 0.5167, 0.8526], ["O", 0.1306, 0.3021, 0.3001], ["O", 0.1808, 0.6473, 0.0792]]}, "structure_after_r2scan": {"lattice_angstrom": [[11.574, -0.065, -0.658], [-0.065, 11.851, -0.167], [-0.658, -0.167, 10.873]], "sites_fractional": [["Hf", 0.7651, 0.3058, 0.0015], ["Y", 0.9677, 0.6972, 0.4257], ["Hf", 0.6321, 0.5274, 0.0061], ["Y", 0.1177, 0.4369, 0.4187], ["Y", 0.6331, 0.4117, 0.7214], ["O", 0.0764, 0.8122, 0.2311], ["N", 0.9983, 0.946, 0.8924], ["Y", 0.8207, 0.4546, 0.2669], ["O", 0.3388, 0.7085, 0.904], ["O", 0.9998, 0.0986, 0.2142], ["N", 0.4019, 0.3971, 0.1215], ["N", 0.2231, 0.9516, 0.0258], ["O", 0.6022, 0.2645, 0.8444], ["Y", 0.895, 0.1661, 0.6916], ["O", 0.2913, 0.7759, 0.406], ["O", 0.7583, 0.1428, 0.0382], ["O", 0.9034, 0.6696, 0.04], ["O", 0.0403, 0.5624, 0.2893], ["Y", 0.151, 0.633, 0.7311], ["N", 0.6718, 0.3765, 0.1205], ["Y", 0.5096, 0.5293, 0.2694], ["O", 0.3406, 0.98, 0.2806], ["Hf", 0.8535, 0.0318, 0.9361], ["N", 0.0608, 0.2618, 0.6258], ["Y", 0.223, 0.8754, 0.5695], ["O", 0.0559, 0.5522, 0.5612], ["Y", 0.9454, 0.8627, 0.7025], ["Y", 0.5453, 0.2697, 0.2044], ["N", 0.6504, 0.6804, 0.9209], ["O", 0.1617, 0.0392, 0.4629], ["O", 0.2033, 0.1654, 0.1024], ["O", 0.5539, 0.733, 0.6553], ["N", 0.8822, 0.337, 0.4102], ["Y", 0.205, 0.6675, 0.2577], ["N", 0.7535, 0.9094, 0.998], ["Y", 0.7132, 0.9637, 0.4251], ["Y", 0.4124, 0.663, 0.5183], ["Y", 0.7034, 0.6824, 0.5392], ["O", 0.9784, 0.4819, 0.8347], ["O", 0.754, 0.5378, 0.6608], ["Y", 0.4273, 0.3013, 0.9183], ["O", 0.7945, 0.7641, 0.7173], ["O", 0.3807, 0.6555, 0.1907], ["Y", 0.9986, 0.1824, 0.4128], ["Y", 0.4572, 0.0897, 0.4262], ["Y", 0.8387, 0.6207, 0.8358], ["Y", 0.4635, 0.6314, 0.7875], ["Y", 0.1437, 0.9818, 0.2653], ["O", 0.6267, 0.1065, 0.5408], ["N", 0.988, 0.1858, 0.9157], ["Y", 0.1109, 0.3438, 0.8308], ["O", 0.8593, 0.0963, 0.4945], ["O", 0.6626, 0.8748, 0.2373], ["N", 0.7737, 0.0274, 0.7628], ["O", 0.7479, 0.4558, 0.9004], ["O", 0.8298, 0.5777, 0.4342], ["Y", 0.7475, 0.757, 0.1044], ["Y", 0.4723, 0.8248, 0.2703], ["Y", 0.0099, 0.5107, 0.0494], ["N", 0.4039, 0.2146, 0.5793], ["O", 0.146, 0.3769, 0.0615], ["O", 0.4589, 0.9282, 0.0831], ["O", 0.5472, 0.6734, 0.3964], ["O", 0.6286, 0.1152, 0.2928], ["Hf", 0.2728, 0.3287, 0.2077], ["Y", 0.6578, 0.8471, 0.8073], ["Y", 0.5887, 0.1093, 0.7288], ["Y", 0.7172, 0.2413, 0.4529], ["O", 0.8279, 0.8167, 0.4803], ["N", 0.4856, 0.4841, 0.9065], ["O", 0.5326, 0.9174, 0.4392], ["O", 0.3792, 0.2016, 0.2721], ["N", 0.2104, 0.9859, 0.7489], ["N", 0.9112, 0.3611, 0.1123], ["O", 0.0665, 0.7888, 0.5788], ["O", 0.6615, 0.6007, 0.1819], ["N", 0.4687, 0.4947, 0.619], ["Y", 0.2319, 0.1559, 0.6445], ["Hf", 0.3488, 0.0606, 0.1234], ["Hf", 0.1362, 0.0545, 0.9011], ["Y", 0.8977, 0.4442, 0.5891], ["N", 0.3021, 0.4579, 0.3654], ["O", 0.5088, 0.9644, 0.8103], ["O", 0.4741, 0.1533, 0.0457], ["O", 0.2561, 0.219, 0.8436], ["N", 0.5679, 0.3649, 0.3966], ["O", 0.3021, 0.7223, 0.6613], ["Y", 0.356, 0.8879, 0.8902], ["Hf", 0.0314, 0.2334, 0.1061], ["O", 0.0168, 0.7209, 0.819], ["Hf", 0.4246, 0.3713, 0.4935], ["Y", 0.3168, 0.5541, 0.0079], ["Y", 0.6323, 0.0157, 0.1019], ["Y", 0.0566, 0.7978, 0.0098], ["O", 0.7737, 0.3008, 0.6496], ["O", 0.2289, 0.4881, 0.8271], ["O", 0.1179, 0.2902, 0.2962], ["O", 0.1539, 0.6361, 0.0601]]}, "run_times": ["r²SCAN and HSE06 on the channel's crystal in our DFT code (4 atoms): 11 s on 16 vCPUs (Intel Xeon).", "melt, quench and vibrations of the glass with PET-MAD, 6 runs (98 atoms): 739 to 2,068 s each on 4 vCPUs (AMD EPYC, Intel Xeon).", "r²SCAN relaxation of the glass in our DFT code, 6 runs (98 atoms): 296 to 1,064 s each on 16 vCPUs (AMD EPYC, Intel Xeon).", "levels of the glass in our DFT code, once with HSE06 and twice with dielectric-dependent PBE0, 6 runs (98 atoms): 230 to 785 s each on 16 vCPUs (AMD EPYC, Intel Xeon).", "melt and quench of the insulator on the channel with PET-MAD, 10 runs (283 atoms): 484 to 1,239 s each on 16 vCPUs (AMD EPYC, Intel Xeon).", "r²SCAN relaxation of the stack in our DFT code, 10 runs (373 atoms): 462 to 1,413 s each on 16 vCPUs (Intel Xeon)."]}